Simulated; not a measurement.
{"formula": "Ba5Gd8Co4O21", "space_group": "I4/m", "property": "band gap and magnetic moments under pressure", "method": {"name": "r²SCAN+U (U = 2.3 eV on Co), from cells of slightly less and more volume with the shape and atoms relaxed, at 0 K", "program": "dft", "known_error": "In our tests of r²SCAN on nine mostly stiff crystals without moments, the gap's dE/d ln V was on average 1.0 eV from the measured one and its dE/dP 7 meV per GPa, though a soft crystal's error per GPa can be many times that, and those tests say nothing of a magnet's slopes."}, "notes": ["The remaining notes are on the crystal's structure and ground state.", "In our tests on oxides, the gap in r²SCAN with a U missed measured ones by 0.5 eV on average, and was about as often too wide as too narrow.", "r²SCAN+U can choose the wrong magnetic order, or give one to a crystal that really has none."], "caution": "Some of these results are doubtful; see the notes after them.", "structure": {"cell": {"a": 13.887, "c": 5.772}, "sites": [["Ba", "2a", 0, 0, 0], ["Ba", "8h", 0.138, 0.4647, 0], ["Gd", "8h", 0.1663, 0.7515, 0], ["Gd", "8h", 0.3565, 0.589, 0], ["Co", "8h", 0.0412, 0.25, 0], ["O", "2b", 0, 0, 0.5], ["O", "8h", 0.036, 0.6278, 0], ["O", "16i", 0.0467, 0.8207, 0.2478], ["O", "16i", 0.1464, 0.2597, 0.2436]], "relaxed_in": "r²SCAN+U (U = 2.3 eV on Co)", "starting_structure": "a measured one from the Crystallography Open Database"}, "values": {"gap_slope_with_pressure_meV_per_GPa": -25.3, "gap_slope_with_log_volume_eV": 3.2, "least_direct_gap_slope_with_log_volume_eV": 3.2, "log_moment_slope_with_log_volume": 0.02, "hydrostatic_bulk_modulus_GPa": 127}, "ground_state": {"method": "r²SCAN+U", "program": "dft", "energy_above_hull_meV_per_atom": 0, "band_gap_eV": 2.71, "magnetic_order": "antiferromagnetic"}, "notes_on_the_results": {"notes": ["With 2% less and more volume (steps of 0.02 in ln V), and the shape and atoms relaxed, in the same magnetic order, the pressure changes by +2.64 and −2.42 GPa, which is a bulk modulus of 127 GPa. Each 1% of volume changes a by 0.36% and c by 0.27%.", "The r²SCAN+U gap changes by −65 meV when squeezed and by +63 meV when stretched, so dE/d ln V is 3.20 eV and dE/dP is −25.3 meV per GPa.", "The gap stays direct, so the least direct gap has nearly the same slope.", "The integral of the spin density's size, which is 1.80 μB per atom, changes by −0.04% when squeezed and by +0.04% when stretched, so d ln m/d ln V is 0.02.", "Its elastic constants didn't settle whether the structure is mechanically stable, and these results are for it with its symmetry kept."]}, "run_times": {"this_property": ["r²SCAN+U relaxation in a fixed cell, 5 runs (76 atoms, 32 k-points, spin-polarised): from 3.7 min (4 steps) to 9.7 min (5 steps) on 16 vCPUs, summing to 32 min.", "r²SCAN+U single point with band energies, 3 runs (76 atoms, 32 k-points, bands at 12 k-points, spin-polarised): 1.9 to 2.4 min each on 16 vCPUs (Intel Xeon), summing to 6.5 min.", "Together these used 10 vCPU-hours."]}}